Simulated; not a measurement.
{"material": "amorphous La₀.₆Ga₀.₄O₁.₅ on GaN", "family": "amorphous insulators on GaN and silicon carbide", "design": {"channel": "GaN", "host": "La", "guest": "Ga", "share": 0.4, "nitrogen": 0}, "what": "one periodic stack of amorphous La₀.₆Ga₀.₄O₁.₅ and GaN(0001), with two interfaces", "formula": "Ga137La25H18N120O72", "method": "Quenched from the melt with the learned potential PET-MAD, and partly relaxed in r²SCAN with the channel's inner planes held. The barriers use this stack's line-up, HSE06 edges for the channel, and dielectric-dependent PBE0 edges for the vibrating glass. The channel is two mirrored halves, whose backs are capped with hydrogen and face each other across a gap.", "check_against_measurements": {"summary": "Barriers for holes were compared with 18 photoemission values from three groups, mostly of simple oxides on GaN. A change of insulator within one group's values was 0.63 eV off, against 1.03 eV for predicting no change, but among the metal oxides alone it was hardly better than predicting no change. Barriers for electrons failed the same check (1.6 eV off, no better than no change), and oxynitrides, the interface's own dipole and the other properties are unchecked.", "properties": {"barrier for holes": {"bar": "missed, with an error in a change of 0.63 eV, where 0.5 was allowed and predicting no change gives 1.03", "least_change_taken_as_resolved": "0.65 eV"}}, "failed": {"barrier for electrons": "an error in a change of 1.63 eV, against a bar of 0.50 and 1.60 for predicting no change"}}, "known_limit": "Against 12 measured cases on GaN and SiC, ten of this method's conduction edges were within about 0.8 eV, as often high as low. MgO's was about 3 eV too low, and that of an oxide of Al and Ti 1.5 eV too high. So a change in the barrier for electrons between insulators was no better than predicting none.", "caveats": ["By our own rule, a cell is partly crystallised if its cations' strongest Bragg peak is over half a perfect crystal's. Glassy ones have 0.15 to 0.4 of it, and some lie between.", "The hybrid's gaps of these glasses can miss those of real films by about 2 eV either way. Silica's is 9.9 eV against a measured 8.9 (Afanas'ev and Stesmans, 2000), and MgO's barriers on GaN are 2.3 eV for holes and 0.1 for electrons, against a measured 1.2 and 2.8 (Supardan and colleagues, 2019)."], "against_photoemission": "This very pair wasn't compared. In the check's La₂O₃ on GaN, the barrier for holes is 0.97 eV below one group's measured value. This design may miss by another amount.", "quench_ps": 13.8, "partly_crystallised": false, "strongest_bragg_peak_of_the_cations": 0.195, "barriers_ev": {"electrons": 1.664, "holes": 0.541}, "r2scan_gap_at_one_k_point_ev": 2.06, "largest_force_left_ev_angstrom": 0.131, "structure_from_learned_potential": {"lattice_angstrom": [[9.567, 5.524, 0.0], [-9.567, 5.524, 0.0], [0.0, 0.0, 47.298]], "sites_fractional": [["Ga", 0.9959, 0.4971, 0.5929], ["Ga", 0.1686, 0.8366, 0.592], ["Ga", 0.0005, 0.9994, 0.5918], ["Ga", 0.1667, 0.3294, 0.5921], ["Ga", 0.3229, 0.6582, 0.5944], ["Ga", 0.3317, 0.166, 0.5926], ["Ga", 0.5012, 0.5076, 0.5936], ["Ga", 0.6738, 0.8328, 0.5927], ["Ga", 0.5002, 0.998, 0.5938], ["Ga", 0.661, 0.3349, 0.593], ["Ga", 0.8327, 0.6641, 0.5924], ["Ga", 0.8345, 0.1674, 0.5916], ["N", 0.1631, 0.6658, 0.5797], ["N", 0.3371, 0.0023, 0.5792], ["N", 0.1665, 0.1652, 0.5788], ["N", 0.3304, 0.4987, 0.5797], ["N", 0.499, 0.8269, 0.5823], ["N", 0.4951, 0.3362, 0.5798], ["N", 0.6698, 0.6681, 0.5788], ["N", 0.8334, 0.0001, 0.5788], ["N", 0.665, 0.1667, 0.5802], ["N", 0.8311, 0.4971, 0.5794], ["N", 0.9992, 0.8322, 0.5794], ["N", 0.0018, 0.3338, 0.5794], ["Ga", 0.1664, 0.6664, 0.5383], ["Ga", 0.3341, 0.0006, 0.5381], ["Ga", 0.167, 0.1667, 0.5377], ["Ga", 0.3333, 0.5001, 0.5384], ["Ga", 0.4997, 0.8321, 0.5391], ["Ga", 0.4993, 0.3339, 0.5384], ["Ga", 0.667, 0.6666, 0.5379], ["Ga", 0.8333, 0.9999, 0.5378], ["Ga", 0.6661, 0.1668, 0.5385], ["Ga", 0.8331, 0.4995, 0.5381], ["Ga", 0.9998, 0.833, 0.5381], ["Ga", 0.0006, 0.3337, 0.538], ["N", 0.0, 0.5, 0.5248], ["N", 0.1667, 0.8333, 0.5248], ["N", 0.0, 0.0, 0.5248], ["N", 0.1667, 0.3333, 0.5248], ["N", 0.3333, 0.6667, 0.5248], ["N", 0.3333, 0.1667, 0.5248], ["N", 0.5, 0.5, 0.5248], ["N", 0.6667, 0.8333, 0.5248], ["N", 0.5, 0.0, 0.5248], ["N", 0.6667, 0.3333, 0.5248], ["N", 0.8333, 0.6667, 0.5248], ["N", 0.8333, 0.1667, 0.5248], ["Ga", 0.0, 0.5, 0.4834], ["Ga", 0.1667, 0.8333, 0.4834], ["Ga", 0.0, 0.0, 0.4834], ["Ga", 0.1667, 0.3333, 0.4834], ["Ga", 0.3333, 0.6667, 0.4834], ["Ga", 0.3333, 0.1667, 0.4834], ["Ga", 0.5, 0.5, 0.4834], ["Ga", 0.6667, 0.8333, 0.4834], ["Ga", 0.5, 0.0, 0.4834], ["Ga", 0.6667, 0.3333, 0.4834], ["Ga", 0.8333, 0.6667, 0.4834], ["Ga", 0.8333, 0.1667, 0.4834], ["N", 0.1667, 0.6667, 0.4699], ["N", 0.3333, 1.0, 0.4699], ["N", 0.1667, 0.1667, 0.4699], ["N", 0.3333, 0.5, 0.4699], ["N", 0.5, 0.8333, 0.4699], ["N", 0.5, 0.3333, 0.4699], ["N", 0.6667, 0.6667, 0.4699], ["N", 0.8333, 1.0, 0.4699], ["N", 0.6667, 0.1667, 0.4699], ["N", 0.8333, 0.5, 0.4699], ["N", 0.0, 0.8333, 0.4699], ["N", 1.0, 0.3333, 0.4699], ["Ga", 0.1667, 0.6667, 0.4285], ["Ga", 0.3333, 1.0, 0.4285], ["Ga", 0.1667, 0.1667, 0.4285], ["Ga", 0.3333, 0.5, 0.4285], ["Ga", 0.5, 0.8333, 0.4285], ["Ga", 0.5, 0.3333, 0.4285], ["Ga", 0.6667, 0.6667, 0.4285], ["Ga", 0.8333, 1.0, 0.4285], ["Ga", 0.6667, 0.1667, 0.4285], ["Ga", 0.8333, 0.5, 0.4285], ["Ga", 0.0, 0.8333, 0.4285], ["Ga", 1.0, 0.3333, 0.4285], ["N", 0.0, 0.5, 0.4149], ["N", 0.1667, 0.8333, 0.4149], ["N", 0.0, 0.0, 0.4149], ["N", 0.1667, 0.3333, 0.4149], ["N", 0.3333, 0.6667, 0.4149], ["N", 0.3333, 0.1667, 0.4149], ["N", 0.5, 0.5, 0.4149], ["N", 0.6667, 0.8333, 0.4149], ["N", 0.5, 0.0, 0.4149], ["N", 0.6667, 0.3333, 0.4149], ["N", 0.8333, 0.6667, 0.4149], ["N", 0.8333, 0.1667, 0.4149], ["Ga", 0.0, 0.5, 0.3736], ["Ga", 0.1667, 0.8333, 0.3736], ["Ga", 0.0, 0.0, 0.3736], ["Ga", 0.1667, 0.3333, 0.3736], ["Ga", 0.3333, 0.6667, 0.3736], ["Ga", 0.3333, 0.1667, 0.3736], ["Ga", 0.5, 0.5, 0.3736], ["Ga", 0.6667, 0.8333, 0.3736], ["Ga", 0.5, 0.0, 0.3736], ["Ga", 0.6667, 0.3333, 0.3736], ["Ga", 0.8333, 0.6667, 0.3736], ["Ga", 0.8333, 0.1667, 0.3736], ["N", 0.1667, 0.6667, 0.36], ["N", 0.3333, 1.0, 0.36], ["N", 0.1667, 0.1667, 0.36], ["N", 0.3333, 0.5, 0.36], ["N", 0.5, 0.8333, 0.36], ["N", 0.5, 0.3333, 0.36], ["N", 0.6667, 0.6667, 0.36], ["N", 0.8333, 1.0, 0.36], ["N", 0.6667, 0.1667, 0.36], ["N", 0.8333, 0.5, 0.36], ["N", 0.0, 0.8333, 0.36], ["N", 1.0, 0.3333, 0.36], ["H", 0.3333, 1.0, 0.3385], ["H", 0.1667, 0.1667, 0.3385], ["H", 0.3333, 0.5, 0.3385], ["H", 0.5, 0.8333, 0.3385], ["H", 0.6667, 0.6667, 0.3385], ["H", 0.6667, 0.1667, 0.3385], ["H", 0.8333, 0.5, 0.3385], ["H", 0.0, 0.8333, 0.3385], ["H", 1.0, 0.3333, 0.3385], ["Ga", 0.0019, 0.498, 0.9988], ["Ga", 0.141, 0.8182, 0.9995], ["Ga", 0.997, 0.003, 0.9967], ["Ga", 0.1719, 0.3363, 0.9988], ["Ga", 0.3311, 0.6677, 0.0023], ["Ga", 0.3321, 0.1689, 0.9992], ["Ga", 0.5033, 0.4987, 0.0118], ["Ga", 0.6595, 0.8268, 0.9967], ["Ga", 0.4959, 1.0, 0.9986], ["Ga", 0.6692, 0.3469, 0.9989], ["Ga", 0.8526, 0.6713, 0.0005], ["Ga", 0.8317, 0.1685, 0.0065], ["N", 0.1627, 0.6652, 0.0141], ["N", 0.3223, 0.9929, 0.0108], ["N", 0.1641, 0.1673, 0.0125], ["N", 0.3355, 0.5014, 0.0154], ["N", 0.501, 0.8355, 0.0133], ["N", 0.4996, 0.3292, 0.0159], ["N", 0.6756, 0.6675, 0.0125], ["N", 0.8261, 0.9965, 0.0116], ["N", 0.6644, 0.1727, 0.0122], ["N", 0.8383, 0.4997, 0.0145], ["N", 0.9971, 0.8465, 0.0158], ["N", 0.0034, 0.3316, 0.014], ["Ga", 0.1653, 0.6668, 0.0551], ["Ga", 0.3309, 0.9982, 0.0536], ["Ga", 0.1657, 0.166, 0.0539], ["Ga", 0.3304, 0.4997, 0.0567], ["Ga", 0.5009, 0.8343, 0.0545], ["Ga", 0.4998, 0.3293, 0.0568], ["Ga", 0.672, 0.671, 0.0555], ["Ga", 0.8335, 0.9979, 0.0545], ["Ga", 0.6648, 0.1674, 0.0549], ["Ga", 0.8342, 0.4997, 0.0551], ["Ga", 0.0008, 0.8359, 0.0558], ["Ga", 0.002, 0.3349, 0.0555], ["N", 0.0, 0.5, 0.0684], ["N", 0.1667, 0.8333, 0.0684], ["N", 0.0, 0.0, 0.0684], ["N", 0.1667, 0.3333, 0.0684], ["N", 0.3333, 0.6667, 0.0684], ["N", 0.3333, 0.1667, 0.0684], ["N", 0.5, 0.5, 0.0684], ["N", 0.6667, 0.8333, 0.0684], ["N", 0.5, 0.0, 0.0684], ["N", 0.6667, 0.3333, 0.0684], ["N", 0.8333, 0.6667, 0.0684], ["N", 0.8333, 0.1667, 0.0684], ["Ga", 0.0, 0.5, 0.1098], ["Ga", 0.1667, 0.8333, 0.1098], ["Ga", 0.0, 0.0, 0.1098], ["Ga", 0.1667, 0.3333, 0.1098], ["Ga", 0.3333, 0.6667, 0.1098], ["Ga", 0.3333, 0.1667, 0.1098], ["Ga", 0.5, 0.5, 0.1098], ["Ga", 0.6667, 0.8333, 0.1098], ["Ga", 0.5, 0.0, 0.1098], ["Ga", 0.6667, 0.3333, 0.1098], ["Ga", 0.8333, 0.6667, 0.1098], ["Ga", 0.8333, 0.1667, 0.1098], ["N", 0.1667, 0.6667, 0.1234], ["N", 0.3333, 1.0, 0.1234], ["N", 0.1667, 0.1667, 0.1234], ["N", 0.3333, 0.5, 0.1234], ["N", 0.5, 0.8333, 0.1234], ["N", 0.5, 0.3333, 0.1234], ["N", 0.6667, 0.6667, 0.1234], ["N", 0.8333, 1.0, 0.1234], ["N", 0.6667, 0.1667, 0.1234], ["N", 0.8333, 0.5, 0.1234], ["N", 0.0, 0.8333, 0.1234], ["N", 1.0, 0.3333, 0.1234], ["Ga", 0.1667, 0.6667, 0.1647], ["Ga", 0.3333, 1.0, 0.1647], ["Ga", 0.1667, 0.1667, 0.1647], ["Ga", 0.3333, 0.5, 0.1647], ["Ga", 0.5, 0.8333, 0.1647], ["Ga", 0.5, 0.3333, 0.1647], ["Ga", 0.6667, 0.6667, 0.1647], ["Ga", 0.8333, 1.0, 0.1647], ["Ga", 0.6667, 0.1667, 0.1647], ["Ga", 0.8333, 0.5, 0.1647], ["Ga", 0.0, 0.8333, 0.1647], ["Ga", 1.0, 0.3333, 0.1647], ["N", 0.0, 0.5, 0.1783], ["N", 0.1667, 0.8333, 0.1783], ["N", 0.0, 0.0, 0.1783], ["N", 0.1667, 0.3333, 0.1783], ["N", 0.3333, 0.6667, 0.1783], ["N", 0.3333, 0.1667, 0.1783], ["N", 0.5, 0.5, 0.1783], ["N", 0.6667, 0.8333, 0.1783], ["N", 0.5, 0.0, 0.1783], ["N", 0.6667, 0.3333, 0.1783], ["N", 0.8333, 0.6667, 0.1783], ["N", 0.8333, 0.1667, 0.1783], ["Ga", 0.0, 0.5, 0.2196], ["Ga", 0.1667, 0.8333, 0.2196], ["Ga", 0.0, 0.0, 0.2196], ["Ga", 0.1667, 0.3333, 0.2196], ["Ga", 0.3333, 0.6667, 0.2196], ["Ga", 0.3333, 0.1667, 0.2196], ["Ga", 0.5, 0.5, 0.2196], ["Ga", 0.6667, 0.8333, 0.2196], ["Ga", 0.5, 0.0, 0.2196], ["Ga", 0.6667, 0.3333, 0.2196], ["Ga", 0.8333, 0.6667, 0.2196], ["Ga", 0.8333, 0.1667, 0.2196], ["N", 0.1667, 0.6667, 0.2332], ["N", 0.3333, 1.0, 0.2332], ["N", 0.1667, 0.1667, 0.2332], ["N", 0.3333, 0.5, 0.2332], ["N", 0.5, 0.8333, 0.2332], ["N", 0.5, 0.3333, 0.2332], ["N", 0.6667, 0.6667, 0.2332], ["N", 0.8333, 1.0, 0.2332], ["N", 0.6667, 0.1667, 0.2332], ["N", 0.8333, 0.5, 0.2332], ["N", 0.0, 0.8333, 0.2332], ["N", 1.0, 0.3333, 0.2332], ["H", 0.3333, 1.0, 0.2547], ["H", 0.1667, 0.1667, 0.2547], ["H", 0.3333, 0.5, 0.2547], ["H", 0.5, 0.8333, 0.2547], ["H", 0.6667, 0.6667, 0.2547], ["H", 0.6667, 0.1667, 0.2547], ["H", 0.8333, 0.5, 0.2547], ["H", 0.0, 0.8333, 0.2547], ["H", 1.0, 0.3333, 0.2547], ["O", 0.9997, 0.4493, 0.9616], ["Ga", 0.1324, 0.4573, 0.6473], ["La", 0.5144, 0.7391, 0.8175], ["O", 0.9877, 0.0018, 0.9578], ["La", 0.18, 0.1691, 0.9289], ["O", 0.1032, 0.3441, 0.7687], ["Ga", 0.0136, 0.2157, 0.8804], ["O", 0.9019, 0.2347, 0.7202], ["O", 0.5183, 0.5552, 0.631], ["O", 0.1157, 0.3237, 0.8503], ["O", 0.6734, 0.4076, 0.9625], ["O", 0.2508, 0.8907, 0.6827], ["O", 0.4331, 0.5413, 0.8539], ["Ga", 0.8515, 0.0286, 0.6503], ["La", 0.1414, 0.2795, 0.7195], ["O", 0.8381, 0.158, 0.8681], ["O", 0.9916, 0.4837, 0.6324], ["O", 0.3087, 0.8827, 0.7414], ["Ga", 0.6739, 0.9865, 0.8691], ["O", 0.4337, 0.2997, 0.8138], ["O", 0.2978, 0.0283, 0.9164], ["La", 0.2325, 0.5434, 0.8748], ["O", 0.538, 0.3579, 0.7151], ["Ga", 0.1658, 0.4925, 0.9402], ["O", 0.7176, 0.2952, 0.8097], ["O", 0.6176, 0.0713, 0.7358], ["O", 0.9905, 0.0942, 0.6794], ["O", 0.1815, 0.8547, 0.6305], ["O", 0.7574, 0.0579, 0.7982], ["La", 0.4318, 0.8166, 0.9311], ["O", 0.4891, 0.9845, 0.6332], ["O", 0.1284, 0.9145, 0.8488], ["Ga", 0.8407, 0.6357, 0.8635], ["O", 0.2818, 0.7642, 0.8618], ["O", 0.8549, 0.7046, 0.8273], ["O", 0.6616, 0.4789, 0.8595], ["O", 0.4813, 0.7736, 0.7662], ["La", 0.0152, 0.7549, 0.7529], ["O", 0.1031, 0.002, 0.7263], ["Ga", 0.6304, 0.0977, 0.8128], ["O", 0.4167, 0.7451, 0.7037], ["O", 0.0026, 0.0199, 0.6306], ["Ga", 0.1527, 0.159, 0.6515], ["O", 0.5264, 0.5776, 0.7902], ["O", 0.129, 0.8641, 0.7908], ["O", 0.7936, 0.9173, 0.7261], ["O", 0.2095, 0.3649, 0.9608], ["O", 0.6331, 0.6242, 0.9092], ["O", 0.1696, 0.3227, 0.6327], ["La", 0.0211, 0.6873, 0.6614], ["O", 0.0309, 0.5817, 0.78], ["La", 0.7061, 0.224, 0.6605], ["La", 0.9476, 0.9566, 0.8349], ["La", 0.4931, 0.3842, 0.6632], ["O", 0.1447, 0.6325, 0.9177], ["La", 0.6499, 0.4793, 0.8042], ["O", 0.4262, 0.3494, 0.9072], ["La", 0.2593, 0.3616, 0.8116], ["O", 0.7035, 0.8593, 0.8505], ["O", 0.9558, 0.5522, 0.8614], ["O", 0.6299, 0.7799, 0.9589], ["O", 0.6366, 0.9302, 0.9058], ["O", 0.5073, 0.0112, 0.9603], ["Ga", 0.723, 0.463, 0.7222], ["O", 0.6026, 0.6402, 0.682], ["O", 0.8214, 0.459, 0.6874], ["O", 0.0048, 0.0484, 0.89], ["La", 0.3566, 0.1078, 0.7159], ["Ga", 0.9451, 0.9424, 0.7046], ["O", 0.0922, 0.4278, 0.6852], ["La", 0.8709, 0.274, 0.7728], ["Ga", 0.4845, 0.9359, 0.7583], ["La", 0.4943, 0.7695, 0.6587], ["O", 0.8338, 0.6547, 0.6315], ["O", 0.9089, 0.7301, 0.8972], ["Ga", 0.3421, 0.0034, 0.6489], ["O", 0.8371, 0.164, 0.6305], ["O", 0.3644, 0.2264, 0.9626], ["Ga", 0.7418, 0.7123, 0.6551], ["O", 0.7039, 0.0072, 0.6772], ["O", 0.9885, 0.7079, 0.9713], ["La", 0.5655, 0.6563, 0.734], ["O", 0.7182, 0.8485, 0.6337], ["O", 0.3322, 0.4819, 0.7334], ["O", 0.3585, 0.5788, 0.9163], ["O", 0.1317, 0.1214, 0.8107], ["La", 0.7639, 0.3186, 0.862], ["O", 0.7329, 0.3336, 0.9081], ["O", 0.2846, 0.6265, 0.6341], ["La", 0.1615, 0.8375, 0.8913], ["La", 0.3, 0.0581, 0.8161], ["La", 0.4767, 0.5143, 0.9452], ["Ga", 0.7482, 0.0497, 0.7154], ["La", 0.8, 0.8573, 0.9194], ["O", 0.6345, 0.3333, 0.6313], ["La", 0.2343, 0.5897, 0.7618], ["O", 0.8987, 0.7945, 0.6807], ["O", 0.093, 0.6364, 0.7163], ["O", 0.8412, 0.4177, 0.7406], ["La", 0.105, 0.6921, 0.823], ["La", 0.5202, 0.2009, 0.9311], ["O", 0.7573, 0.6149, 0.7448], ["Ga", 0.2762, 0.7799, 0.7081], ["O", 0.4733, 0.1439, 0.6752], ["O", 0.3167, 0.6455, 0.9646], ["O", 0.5736, 0.0584, 0.8504], ["O", 0.2698, 0.2324, 0.6837], ["Ga", 0.9541, 0.4339, 0.7086], ["O", 0.0941, 0.3388, 0.9102], ["O", 0.3076, 0.1494, 0.6325], ["Ga", 0.525, 0.4954, 0.8807], ["O", 0.4661, 0.0061, 0.7925], ["O", 0.2688, 0.5996, 0.8109], ["La", 0.8888, 0.5342, 0.9319]]}, "structure_after_r2scan": {"lattice_angstrom": [[9.567, 5.524, 0.0], [-9.567, 5.524, 0.0], [0.0, 0.0, 47.298]], "sites_fractional": [["Ga", 0.9973, 0.4965, 0.593], ["Ga", 0.1692, 0.8355, 0.5922], ["Ga", 0.0021, 0.9994, 0.5919], ["Ga", 0.1676, 0.3284, 0.5921], ["Ga", 0.324, 0.6576, 0.5946], ["Ga", 0.3329, 0.1647, 0.5927], ["Ga", 0.5, 0.5052, 0.5939], ["Ga", 0.6763, 0.832, 0.5931], ["Ga", 0.5013, 0.9966, 0.5939], ["Ga", 0.6625, 0.3337, 0.5934], ["Ga", 0.8337, 0.663, 0.593], ["Ga", 0.8354, 0.1668, 0.5917], ["N", 0.1645, 0.6653, 0.5796], ["N", 0.338, 0.001, 0.5791], ["N", 0.1681, 0.1647, 0.5786], ["N", 0.3306, 0.498, 0.5794], ["N", 0.5009, 0.8258, 0.5822], ["N", 0.4966, 0.3351, 0.5799], ["N", 0.6704, 0.6664, 0.5791], ["N", 0.8347, 0.9995, 0.5788], ["N", 0.666, 0.1657, 0.58], ["N", 0.8323, 0.4967, 0.5795], ["N", 0.9998, 0.8315, 0.5795], ["N", 0.0026, 0.3329, 0.5792], ["Ga", 0.1665, 0.6664, 0.5385], ["Ga", 0.3342, 0.0005, 0.5383], ["Ga", 0.1672, 0.1668, 0.5379], ["Ga", 0.3332, 0.5, 0.5385], ["Ga", 0.4999, 0.8319, 0.5394], ["Ga", 0.4994, 0.3339, 0.5387], ["Ga", 0.6672, 0.6665, 0.5383], ["Ga", 0.8333, 0.9998, 0.5379], ["Ga", 0.6661, 0.1667, 0.5387], ["Ga", 0.8332, 0.4996, 0.5384], ["Ga", 0.9997, 0.8328, 0.5384], ["Ga", 0.0007, 0.3337, 0.5382], ["N", 0.0, 0.5, 0.5248], ["N", 0.1667, 0.8333, 0.5248], ["N", 0.0, 0.0, 0.5248], ["N", 0.1667, 0.3333, 0.5248], ["N", 0.3333, 0.6667, 0.5248], ["N", 0.3333, 0.1667, 0.5248], ["N", 0.5, 0.5, 0.5248], ["N", 0.6667, 0.8333, 0.5248], ["N", 0.5, 0.0, 0.5248], ["N", 0.6667, 0.3333, 0.5248], ["N", 0.8333, 0.6667, 0.5248], ["N", 0.8333, 0.1667, 0.5248], ["Ga", 0.0, 0.5, 0.4834], ["Ga", 0.1667, 0.8333, 0.4834], ["Ga", 0.0, 0.0, 0.4834], ["Ga", 0.1667, 0.3333, 0.4834], ["Ga", 0.3333, 0.6667, 0.4834], ["Ga", 0.3333, 0.1667, 0.4834], ["Ga", 0.5, 0.5, 0.4834], ["Ga", 0.6667, 0.8333, 0.4834], ["Ga", 0.5, 0.0, 0.4834], ["Ga", 0.6667, 0.3333, 0.4834], ["Ga", 0.8333, 0.6667, 0.4834], ["Ga", 0.8333, 0.1667, 0.4834], ["N", 0.1667, 0.6667, 0.4699], ["N", 0.3333, 1.0, 0.4699], ["N", 0.1667, 0.1667, 0.4699], ["N", 0.3333, 0.5, 0.4699], ["N", 0.5, 0.8333, 0.4699], ["N", 0.5, 0.3333, 0.4699], ["N", 0.6667, 0.6667, 0.4699], ["N", 0.8333, 1.0, 0.4699], ["N", 0.6667, 0.1667, 0.4699], ["N", 0.8333, 0.5, 0.4699], ["N", 0.0, 0.8333, 0.4699], ["N", 1.0, 0.3333, 0.4699], ["Ga", 0.1667, 0.6667, 0.4285], ["Ga", 0.3333, 1.0, 0.4285], ["Ga", 0.1667, 0.1667, 0.4285], ["Ga", 0.3333, 0.5, 0.4285], ["Ga", 0.5, 0.8333, 0.4285], ["Ga", 0.5, 0.3333, 0.4285], ["Ga", 0.6667, 0.6667, 0.4285], ["Ga", 0.8333, 1.0, 0.4285], ["Ga", 0.6667, 0.1667, 0.4285], ["Ga", 0.8333, 0.5, 0.4285], ["Ga", 0.0, 0.8333, 0.4285], ["Ga", 1.0, 0.3333, 0.4285], ["N", 0.0, 0.5, 0.4149], ["N", 0.1667, 0.8333, 0.4149], ["N", 0.0, 0.0, 0.4149], ["N", 0.1667, 0.3333, 0.4149], ["N", 0.3333, 0.6667, 0.4149], ["N", 0.3333, 0.1667, 0.4149], ["N", 0.5, 0.5, 0.4149], ["N", 0.6667, 0.8333, 0.4149], ["N", 0.5, 0.0, 0.4149], ["N", 0.6667, 0.3333, 0.4149], ["N", 0.8333, 0.6667, 0.4149], ["N", 0.8333, 0.1667, 0.4149], ["Ga", 0.0, 0.5, 0.3736], ["Ga", 0.1667, 0.8333, 0.3736], ["Ga", 0.0, 0.0, 0.3736], ["Ga", 0.1667, 0.3333, 0.3736], ["Ga", 0.3333, 0.6667, 0.3736], ["Ga", 0.3333, 0.1667, 0.3736], ["Ga", 0.5, 0.5, 0.3736], ["Ga", 0.6667, 0.8333, 0.3736], ["Ga", 0.5, 0.0, 0.3736], ["Ga", 0.6667, 0.3333, 0.3736], ["Ga", 0.8333, 0.6667, 0.3736], ["Ga", 0.8333, 0.1667, 0.3736], ["N", 0.1667, 0.6667, 0.36], ["N", 0.3333, 1.0, 0.36], ["N", 0.1667, 0.1667, 0.36], ["N", 0.3333, 0.5, 0.36], ["N", 0.5, 0.8333, 0.36], ["N", 0.5, 0.3333, 0.36], ["N", 0.6667, 0.6667, 0.36], ["N", 0.8333, 1.0, 0.36], ["N", 0.6667, 0.1667, 0.36], ["N", 0.8333, 0.5, 0.36], ["N", 0.0, 0.8333, 0.36], ["N", 1.0, 0.3333, 0.36], ["H", 0.3333, 1.0, 0.3385], ["H", 0.1667, 0.1667, 0.3385], ["H", 0.3333, 0.5, 0.3385], ["H", 0.5, 0.8333, 0.3385], ["H", 0.6667, 0.6667, 0.3385], ["H", 0.6667, 0.1667, 0.3385], ["H", 0.8333, 0.5, 0.3385], ["H", 0.0, 0.8333, 0.3385], ["H", 1.0, 0.3333, 0.3385], ["Ga", 0.0017, 0.4983, 0.9983], ["Ga", 0.1409, 0.818, 0.999], ["Ga", 0.9974, 0.003, 0.9963], ["Ga", 0.1721, 0.3365, 0.9984], ["Ga", 0.3305, 0.6692, 0.0017], ["Ga", 0.3321, 0.1694, 0.9991], ["Ga", 0.5033, 0.4993, 0.0112], ["Ga", 0.6599, 0.8276, 0.9962], ["Ga", 0.4962, 0.9998, 0.9981], ["Ga", 0.6699, 0.3488, 0.9987], ["Ga", 0.8526, 0.6717, 0.9999], ["Ga", 0.8326, 0.17, 0.0055], ["N", 0.1616, 0.6653, 0.0142], ["N", 0.323, 0.9935, 0.0109], ["N", 0.1642, 0.1677, 0.0126], ["N", 0.3359, 0.5029, 0.0151], ["N", 0.5013, 0.8359, 0.0132], ["N", 0.5, 0.3303, 0.0159], ["N", 0.6757, 0.6683, 0.0124], ["N", 0.8265, 0.9977, 0.0115], ["N", 0.6649, 0.1736, 0.012], ["N", 0.839, 0.5009, 0.0144], ["N", 0.9975, 0.8463, 0.0157], ["N", 0.0042, 0.3323, 0.0139], ["Ga", 0.165, 0.6668, 0.0548], ["Ga", 0.3306, 0.998, 0.0532], ["Ga", 0.1656, 0.166, 0.0537], ["Ga", 0.3305, 0.4999, 0.0562], ["Ga", 0.5009, 0.8344, 0.0542], ["Ga", 0.4999, 0.3296, 0.0565], ["Ga", 0.6722, 0.671, 0.0551], ["Ga", 0.8334, 0.9982, 0.054], ["Ga", 0.6649, 0.1676, 0.0545], ["Ga", 0.8345, 0.5, 0.0548], ["Ga", 0.0007, 0.8359, 0.0554], ["Ga", 0.002, 0.3349, 0.0551], ["N", 0.0, 0.5, 0.0684], ["N", 0.1667, 0.8333, 0.0684], ["N", 0.0, 0.0, 0.0684], ["N", 0.1667, 0.3333, 0.0684], ["N", 0.3333, 0.6667, 0.0684], ["N", 0.3333, 0.1667, 0.0684], ["N", 0.5, 0.5, 0.0684], ["N", 0.6667, 0.8333, 0.0684], ["N", 0.5, 0.0, 0.0684], ["N", 0.6667, 0.3333, 0.0684], ["N", 0.8333, 0.6667, 0.0684], ["N", 0.8333, 0.1667, 0.0684], ["Ga", 0.0, 0.5, 0.1098], ["Ga", 0.1667, 0.8333, 0.1098], ["Ga", 0.0, 0.0, 0.1098], ["Ga", 0.1667, 0.3333, 0.1098], ["Ga", 0.3333, 0.6667, 0.1098], ["Ga", 0.3333, 0.1667, 0.1098], ["Ga", 0.5, 0.5, 0.1098], ["Ga", 0.6667, 0.8333, 0.1098], ["Ga", 0.5, 0.0, 0.1098], ["Ga", 0.6667, 0.3333, 0.1098], ["Ga", 0.8333, 0.6667, 0.1098], ["Ga", 0.8333, 0.1667, 0.1098], ["N", 0.1667, 0.6667, 0.1234], ["N", 0.3333, 1.0, 0.1234], ["N", 0.1667, 0.1667, 0.1234], ["N", 0.3333, 0.5, 0.1234], ["N", 0.5, 0.8333, 0.1234], ["N", 0.5, 0.3333, 0.1234], ["N", 0.6667, 0.6667, 0.1234], ["N", 0.8333, 1.0, 0.1234], ["N", 0.6667, 0.1667, 0.1234], ["N", 0.8333, 0.5, 0.1234], ["N", 0.0, 0.8333, 0.1234], ["N", 1.0, 0.3333, 0.1234], ["Ga", 0.1667, 0.6667, 0.1647], ["Ga", 0.3333, 1.0, 0.1647], ["Ga", 0.1667, 0.1667, 0.1647], ["Ga", 0.3333, 0.5, 0.1647], ["Ga", 0.5, 0.8333, 0.1647], ["Ga", 0.5, 0.3333, 0.1647], ["Ga", 0.6667, 0.6667, 0.1647], ["Ga", 0.8333, 1.0, 0.1647], ["Ga", 0.6667, 0.1667, 0.1647], ["Ga", 0.8333, 0.5, 0.1647], ["Ga", 0.0, 0.8333, 0.1647], ["Ga", 1.0, 0.3333, 0.1647], ["N", 0.0, 0.5, 0.1783], ["N", 0.1667, 0.8333, 0.1783], ["N", 0.0, 0.0, 0.1783], ["N", 0.1667, 0.3333, 0.1783], ["N", 0.3333, 0.6667, 0.1783], ["N", 0.3333, 0.1667, 0.1783], ["N", 0.5, 0.5, 0.1783], ["N", 0.6667, 0.8333, 0.1783], ["N", 0.5, 0.0, 0.1783], ["N", 0.6667, 0.3333, 0.1783], ["N", 0.8333, 0.6667, 0.1783], ["N", 0.8333, 0.1667, 0.1783], ["Ga", 0.0, 0.5, 0.2196], ["Ga", 0.1667, 0.8333, 0.2196], ["Ga", 0.0, 0.0, 0.2196], ["Ga", 0.1667, 0.3333, 0.2196], ["Ga", 0.3333, 0.6667, 0.2196], ["Ga", 0.3333, 0.1667, 0.2196], ["Ga", 0.5, 0.5, 0.2196], ["Ga", 0.6667, 0.8333, 0.2196], ["Ga", 0.5, 0.0, 0.2196], ["Ga", 0.6667, 0.3333, 0.2196], ["Ga", 0.8333, 0.6667, 0.2196], ["Ga", 0.8333, 0.1667, 0.2196], ["N", 0.1667, 0.6667, 0.2332], ["N", 0.3333, 1.0, 0.2332], ["N", 0.1667, 0.1667, 0.2332], ["N", 0.3333, 0.5, 0.2332], ["N", 0.5, 0.8333, 0.2332], ["N", 0.5, 0.3333, 0.2332], ["N", 0.6667, 0.6667, 0.2332], ["N", 0.8333, 1.0, 0.2332], ["N", 0.6667, 0.1667, 0.2332], ["N", 0.8333, 0.5, 0.2332], ["N", 0.0, 0.8333, 0.2332], ["N", 1.0, 0.3333, 0.2332], ["H", 0.3333, 1.0, 0.2547], ["H", 0.1667, 0.1667, 0.2547], ["H", 0.3333, 0.5, 0.2547], ["H", 0.5, 0.8333, 0.2547], ["H", 0.6667, 0.6667, 0.2547], ["H", 0.6667, 0.1667, 0.2547], ["H", 0.8333, 0.5, 0.2547], ["H", 0.0, 0.8333, 0.2547], ["H", 1.0, 0.3333, 0.2547], ["O", 0.9962, 0.4458, 0.9615], ["Ga", 0.1366, 0.4568, 0.6472], ["La", 0.5273, 0.7413, 0.8178], ["O", 0.9902, 0.0033, 0.9576], ["La", 0.1817, 0.1708, 0.9283], ["O", 0.1257, 0.3505, 0.7694], ["Ga", 0.0143, 0.2185, 0.8801], ["O", 0.9133, 0.235, 0.7211], ["O", 0.5104, 0.547, 0.6312], ["O", 0.1179, 0.3229, 0.8499], ["O", 0.6735, 0.4128, 0.9627], ["O", 0.2547, 0.8871, 0.6826], ["O", 0.4352, 0.5395, 0.854], ["Ga", 0.8584, 0.0311, 0.6504], ["La", 0.157, 0.2863, 0.7198], ["O", 0.8383, 0.1634, 0.8688], ["O", 0.9964, 0.4843, 0.6322], ["O", 0.3135, 0.8762, 0.7412], ["Ga", 0.6785, 0.9899, 0.8679], ["O", 0.4486, 0.2983, 0.8108], ["O", 0.301, 0.0342, 0.9161], ["La", 0.2339, 0.5421, 0.8745], ["O", 0.5438, 0.3546, 0.716], ["Ga", 0.1656, 0.4929, 0.9399], ["O", 0.7345, 0.3022, 0.809], ["O", 0.6168, 0.0691, 0.732], ["O", 0.9993, 0.097, 0.6793], ["O", 0.1828, 0.852, 0.6305], ["O", 0.7686, 0.0635, 0.7961], ["La", 0.433, 0.8164, 0.9296], ["O", 0.4904, 0.9803, 0.633], ["O", 0.1346, 0.9086, 0.8489], ["Ga", 0.8439, 0.6362, 0.8619], ["O", 0.291, 0.7676, 0.8647], ["O", 0.8604, 0.7052, 0.8256], ["O", 0.6639, 0.4816, 0.8585], ["O", 0.4974, 0.7815, 0.7661], ["La", 0.0268, 0.7553, 0.7533], ["O", 0.1169, 0.0095, 0.7264], ["Ga", 0.6418, 0.1043, 0.8104], ["O", 0.4258, 0.7469, 0.7029], ["O", 0.0076, 0.0229, 0.6303], ["Ga", 0.1591, 0.1607, 0.6516], ["O", 0.5312, 0.5766, 0.7899], ["O", 0.1438, 0.8662, 0.7907], ["O", 0.8033, 0.918, 0.7261], ["O", 0.2112, 0.3671, 0.9607], ["O", 0.6357, 0.6242, 0.9093], ["O", 0.1704, 0.3211, 0.6322], ["La", 0.0272, 0.6836, 0.6623], ["O", 0.0416, 0.5817, 0.78], ["La", 0.7081, 0.2199, 0.6616], ["La", 0.9611, 0.9583, 0.8353], ["La", 0.5035, 0.3872, 0.6639], ["O", 0.1376, 0.6264, 0.9172], ["La", 0.6642, 0.4838, 0.801], ["O", 0.4289, 0.35, 0.9068], ["La", 0.2758, 0.3639, 0.8125], ["O", 0.7154, 0.8648, 0.8505], ["O", 0.9561, 0.5496, 0.8607], ["O", 0.6315, 0.7801, 0.9587], ["O", 0.638, 0.9313, 0.9046], ["O", 0.5083, 0.0102, 0.9601], ["Ga", 0.7289, 0.4583, 0.7235], ["O", 0.6148, 0.6423, 0.682], ["O", 0.8245, 0.4545, 0.688], ["O", 0.006, 0.0507, 0.8897], ["La", 0.3659, 0.1058, 0.7163], ["Ga", 0.9586, 0.9494, 0.705], ["O", 0.0951, 0.4258, 0.6848], ["La", 0.895, 0.2864, 0.7745], ["Ga", 0.495, 0.9395, 0.7569], ["La", 0.5001, 0.7667, 0.6586], ["O", 0.838, 0.6545, 0.6321], ["O", 0.9095, 0.733, 0.8954], ["Ga", 0.3443, 0.0002, 0.6491], ["O", 0.8379, 0.1628, 0.6304], ["O", 0.3646, 0.2281, 0.9627], ["Ga", 0.7581, 0.7213, 0.6565], ["O", 0.7137, 0.0074, 0.6773], ["O", 0.988, 0.7086, 0.9708], ["La", 0.5782, 0.66, 0.7342], ["O", 0.7256, 0.8484, 0.6337], ["O", 0.3451, 0.4902, 0.7322], ["O", 0.3577, 0.5774, 0.9168], ["O", 0.1501, 0.1238, 0.8124], ["La", 0.7604, 0.319, 0.8612], ["O", 0.7306, 0.3354, 0.9077], ["O", 0.2877, 0.6275, 0.6341], ["La", 0.1627, 0.8365, 0.8921], ["La", 0.3169, 0.0598, 0.8174], ["La", 0.4806, 0.5139, 0.9449], ["Ga", 0.7584, 0.0516, 0.7157], ["La", 0.8024, 0.8606, 0.9182], ["O", 0.64, 0.3309, 0.6315], ["La", 0.2513, 0.5959, 0.7629], ["O", 0.9126, 0.7995, 0.6815], ["O", 0.0978, 0.6347, 0.7154], ["O", 0.8483, 0.4142, 0.7413], ["La", 0.1133, 0.6935, 0.8233], ["La", 0.5214, 0.2018, 0.9315], ["O", 0.7619, 0.608, 0.7468], ["Ga", 0.2822, 0.7768, 0.7078], ["O", 0.4758, 0.1415, 0.6747], ["O", 0.3089, 0.6523, 0.9643], ["O", 0.5776, 0.0567, 0.8474], ["O", 0.279, 0.2371, 0.6831], ["Ga", 0.9597, 0.4308, 0.7092], ["O", 0.0955, 0.3395, 0.9101], ["O", 0.3105, 0.147, 0.6323], ["Ga", 0.5295, 0.4961, 0.8806], ["O", 0.4802, 0.0236, 0.7892], ["O", 0.2817, 0.6086, 0.812], ["La", 0.8882, 0.5339, 0.9308]]}, "definitions": "The barrier for holes is the channel's valence edge less the insulator's, and that for electrons is the insulator's conduction edge less the channel's. By our own rule, the glass's valence edge passes over one filled level for every 20 anions, which in oxides usually puts it 0.2 to 0.7 eV under the highest, and with nitrogen can put it further. Its conduction edge passes over up to as many empty levels that are spread over fewer than ten atoms.", "run_times": ["r²SCAN and HSE06 on the channel's crystal (4 atoms): 11 s on 16 vCPUs (Intel Xeon).", "melt, quench and vibrations of the glass with PET-MAD, 6 runs (100 atoms): 925 to 2,149 s each on 4 vCPUs (AMD EPYC, Intel Xeon).", "r²SCAN relaxation of the glass in the DFT code, 6 runs (100 atoms): 144 to 600 s each on 16 vCPUs (AMD EPYC).", "levels of the glass in the DFT code, once with HSE06 and twice with dielectric-dependent PBE0, 6 runs (100 atoms): 343 to 1,923 s each on 16 vCPUs (AMD EPYC, Intel Xeon).", "melt and quench of the insulator on the channel with PET-MAD, 10 runs (282 atoms): 697 to 1,788 s each on 16 vCPUs (AMD EPYC, Intel Xeon).", "r²SCAN relaxation of the stack in the DFT code, 10 runs (372 atoms): 405 to 843 s each on 16 vCPUs (AMD EPYC, Intel Xeon)."]}